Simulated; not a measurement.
{"formula": "GeSCl", "space_group": "Cm", "property": "refractive index and optical absorption", "method": {"name": "r²SCAN+rVV10 by independent particles, moved to HSE06's gap, without excitons, local fields, phonons or spin–orbit coupling", "program": "dft", "known_error": "In our tests on 54 crystals with direct gaps over 1.2 eV, it missed the refractive index measured below the gap by 3% on average, while Abbe numbers were about a quarter too high, and absorption near the edge was often only half the measured."}, "notes": ["Local fields would lower the index and the absorption most for light polarised perpendicular to its chains.", "The onsets share the error of HSE06's gap. In our tests on 150 semiconductors to which it gave 1 to 4 eV, HSE06 missed the measured gap by 0.3 eV on average, and was up to about 1 eV too narrow in ionic ones.", "Coordinates of k are in the reciprocal axes of the conventional cell.", "The remaining notes are on the crystal's structure and ground state.", "The gap in r²SCAN+rVV10 is typically 20 to 30% too narrow, by our tests."], "structure": {"cell": {"a": 12.937, "b": 3.519, "c": 7.007, "beta": 95.69}, "sites": [["Ge", "2a", 0, 0, 0], ["Ge", "2a", 0.2806, 0, 0.788], ["S", "2a", 0.372, 0, 0.0734], ["S", "2a", 0.6733, 0, 0.7512], ["Cl", "2a", 0.0791, 0, 0.2943], ["Cl", "2a", 0.3871, 0, 0.5725]], "relaxed_in": "r²SCAN+rVV10", "starting_structure": "a calculated one from the Alexandria database"}, "values": {"refractive_index_at_long_wavelengths": 2.18, "electronic_permittivity": 4.75, "refractive_index_at_589_nm": 2.3, "refractive_index_at_589_nm_by_polarisation": {"perpendicular to the ab plane": 2.15, "along a": 2.36, "along b": 2.38}, "birefringence_at_long_wavelengths": 0.173, "birefringence_at_589_nm": 0.222, "abbe_number": null, "onset_of_direct_absorption_at_1_per_μm_eV": 2.68, "onset_above_band_gap_eV": 0.26, "onset_of_direct_absorption_at_10_per_μm_eV": 3.81, "direct_absorption_at_589_nm_per_μm": 0, "efficiency_of_an_ideal_solar_cell_0.5_μm_thick_by_direct_absorption_percent": 8.0}, "ground_state": {"method": "r²SCAN+rVV10", "program": "dft", "energy_above_hull_meV_per_atom": 48, "magnetic_order": "none"}, "notes_on_the_results": {"notes": ["Every transition is moved up by 0.61 eV, which makes the least direct gap 2.64 eV, as in HSE06. The band gap in HSE06 is 2.42 eV, and without phonons nothing is absorbed between the two.", "The transition across r²SCAN+rVV10's least direct gap, at the zone-boundary point k = (0, 0, 0.5), is weak: its Kane energy 2|p|²/m is 0.36 eV, as a mean over polarisations. The first transition at that point whose mean Kane energy is 1 eV or more lies 2.51 eV higher.", "Some polarisation reaches 1 per μm at 2.64 eV, and at 2.82 eV all of them do, a spread of 0.18 eV. The first polarisation lies at 35° from a and the last along b, 90° apart.", "Up to 10 eV, the mean ε₂, smoothed by 0.1 eV, has 7 peaks, of which the lowest in energy and the most prominent are 0.67 at 3.0 eV, 4.2 at 4.5 eV, 8.6 at 6.0 eV and 7.3 at 7.3 eV.", "The mean index rises by 0.1279 from 656 to 486 nm, for an Abbe number of 10.2, which doesn't count, since the crystal absorbs at or near those wavelengths.", "Sunlight (AM1.5G) offers 7.3 mA/cm² above the band gap of 2.42 eV, of which a film 500 nm thick on a mirror, with no reflection at its front, absorbs 4.2 by direct transitions. With only the radiative loss of a perfect absorber with that gap, a film's efficiency would be 8.0%."]}, "run_times": {"this_property": ["HSE06 single point with band energies (6 atoms, 80 k-points, bands at 3 k-points): 36 s on 16 vCPUs (Intel Xeon).", "r²SCAN+rVV10 single point with independent-particle optics (6 atoms, 108 k-points, 57 bands, k·p interpolation between the k-points): 55 s on 4 vCPUs (Intel Xeon).", "r²SCAN+rVV10 single point with independent-particle optics (6 atoms, 108 k-points, 1 k-point for the optics, 12 empty bands): 39 s on 4 vCPUs (Intel Xeon).", "Together these used 16 vCPU-minutes."]}}